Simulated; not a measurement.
{"series": "Capture at the (+3/+2) level of P_N in wurtzite GaN, alone and with a neighbouring defect", "what_changes": "the neighbour", "about": "These values are gathered from the members' own records, and the series may have further members that aren't given here. A pair of members is compared in the methods that have both. The methods disagree on it if two put it in opposite orders, each by more than any stated margin, and it's otherwise too close to tell if one is within that margin. Signs are counted likewise. A percentage is null where the mean size is within the margin. Agreement between methods doesn't show that they're right.", "quantities": [{"quantity": "the level above the valence band, in eV", "methods_and_checks": ["DFT, in supercells of 120 to 224 sites, with the screened hybrid HSE06, r²SCAN with 1/ε∞ of exact exchange (DD-r²SCAN), the middle-range hybrid HISS and plain r²SCAN. Each has its own band edges and its own curves, along the line between the two charges' minima. A small v is a vacancy. HSE06's levels passed their lab check, missing 55 measured ones, mostly in Si, Ge and GaN, by 0.13 eV on average (10% of the gap), while HISS's and r²SCAN's failed it. HSE06's differences within a host missed by 0.14 eV, nearly their own mean size, its only three in oxides were about 0.4 eV too shallow, and no gate oxide or silicon nitride was checked."], "members": [{"member": "P_N–v_N", "note": "+2 is never the stable charge. It's outside the gap in r²SCAN.", "HSE06": 0.5, "DD-r²SCAN": 0.71, "HISS": 0.95, "r²SCAN": -0.09}, {"member": "P_N–N_i", "note": "+2 is never the stable charge if another defect of the same atoms counts at +3. Its own record has further notes. In P_N–N_i(+3), P has left its site. In P_N–N_i(+2), P has left its site.", "HSE06": 1.91, "DD-r²SCAN": 2.01, "HISS": 2.26, "r²SCAN": 1.16}], "agreement": {"margin": 0.03, "all methods": {"on_each_member's_sign": {"agree": 1, "disagree": 1}, "on_each_pair's_order": {"agree": 1, "disagree": 0}}, "DD-r²SCAN against HSE06": {"on_each_member's_sign": {"agree": 2, "disagree": 0}, "on_each_pair's_order": {"agree": 1, "disagree": 0}, "mean_difference": 0.155, "mean_absolute_difference_as_percent_of_the_mean_size": 12.9, "mean_absolute_difference_in_changes_between_members_as_percent_of_their_mean_size": 7.8}, "HISS against HSE06": {"on_each_member's_sign": {"agree": 2, "disagree": 0}, "on_each_pair's_order": {"agree": 1, "disagree": 0}, "mean_difference": 0.4, "mean_absolute_difference_as_percent_of_the_mean_size": 33.2, "mean_absolute_difference_in_changes_between_members_as_percent_of_their_mean_size": 7.1}, "r²SCAN against HSE06": {"on_each_member's_sign": {"agree": 1, "disagree": 1}, "on_each_pair's_order": {"agree": 1, "disagree": 0}, "mean_difference": -0.67, "mean_absolute_difference_as_percent_of_the_mean_size": 55.6, "mean_absolute_difference_in_changes_between_members_as_percent_of_their_mean_size": 11.3}}}, {"quantity": "the mean of the two charges' relaxation energies, in eV", "methods_and_checks": ["DFT, in supercells of 120 to 224 sites, with the screened hybrid HSE06, r²SCAN with 1/ε∞ of exact exchange (DD-r²SCAN), the middle-range hybrid HISS and plain r²SCAN. Each has its own band edges and its own curves, along the line between the two charges' minima. A small v is a vacancy. These missed their lab check: 20 in HSE06, mostly in GaN, were too large by 0.17 eV on average (53% of their mean), as an offset and not a factor, though changes within a host were good to 28%."], "members": [{"member": "P_N–v_N", "note": "+2 is never the stable charge.", "HSE06": 0.87, "DD-r²SCAN": 0.89, "HISS": 0.94, "r²SCAN": 0.78}, {"member": "P_N–N_i", "note": "+2 is never the stable charge if another defect of the same atoms counts at +3. Its own record has further notes. In P_N–N_i(+3), P has left its site. In P_N–N_i(+2), P has left its site. HSE06's, DD-r²SCAN's, HISS's and r²SCAN's rest on an extended curve."}]}, {"quantity": "the classical barrier to capturing an electron, in eV, where the level is in the gap and the curves give one under 2.5", "methods_and_checks": ["DFT, in supercells of 120 to 224 sites, with the screened hybrid HSE06, r²SCAN with 1/ε∞ of exact exchange (DD-r²SCAN), the middle-range hybrid HISS and plain r²SCAN. Each has its own band edges and its own curves, along the line between the two charges' minima. A small v is a vacancy. These missed their lab check: half of 16 in HSE06 were 0.12 to 2.3 eV where the measured activation energy is under 0.09, so a high one doesn't show that the real capture is slow."], "members": [{"member": "P_N–v_N", "note": "+2 is never the stable charge. HSE06's and DD-r²SCAN's rest on an extended curve."}, {"member": "P_N–N_i", "note": "+2 is never the stable charge if another defect of the same atoms counts at +3. Its own record has further notes. In P_N–N_i(+3), P has left its site. In P_N–N_i(+2), P has left its site. HSE06's, HISS's and r²SCAN's rest on an extended curve."}]}, {"quantity": "the classical barrier to capturing a hole, in eV, where the level is in the gap and the curves give one under 2.5", "methods_and_checks": ["DFT, in supercells of 120 to 224 sites, with the screened hybrid HSE06, r²SCAN with 1/ε∞ of exact exchange (DD-r²SCAN), the middle-range hybrid HISS and plain r²SCAN. Each has its own band edges and its own curves, along the line between the two charges' minima. A small v is a vacancy. These missed their lab check: half of 16 in HSE06 were 0.12 to 2.3 eV where the measured activation energy is under 0.09, so a high one doesn't show that the real capture is slow."], "members": [{"member": "P_N–v_N", "note": "+2 is never the stable charge.", "HSE06": 0.04, "DD-r²SCAN": 0.01, "HISS": 0.0}, {"member": "P_N–N_i", "note": "+2 is never the stable charge if another defect of the same atoms counts at +3. Its own record has further notes. In P_N–N_i(+3), P has left its site. In P_N–N_i(+2), P has left its site.", "HSE06": 0.02, "DD-r²SCAN": 0.09, "HISS": 0.09, "r²SCAN": 0.07}], "agreement": {"margin": 0.03, "all methods": {"on_each_member's_sign": {"agree": 0, "disagree": 0, "too_close_to_tell": 2}, "on_each_pair's_order": {"agree": 0, "disagree": 0, "too_close_to_tell": 1}}, "DD-r²SCAN against HSE06": {"on_each_member's_sign": {"agree": 0, "disagree": 0, "too_close_to_tell": 2}, "on_each_pair's_order": {"agree": 0, "disagree": 0, "too_close_to_tell": 1}, "mean_difference": 0.02, "mean_absolute_difference_as_percent_of_the_mean_size": null, "mean_absolute_difference_in_changes_between_members_as_percent_of_their_mean_size": null}, "HISS against HSE06": {"on_each_member's_sign": {"agree": 0, "disagree": 0, "too_close_to_tell": 2}, "on_each_pair's_order": {"agree": 0, "disagree": 0, "too_close_to_tell": 1}, "mean_difference": 0.015, "mean_absolute_difference_as_percent_of_the_mean_size": null, "mean_absolute_difference_in_changes_between_members_as_percent_of_their_mean_size": null}}}]}